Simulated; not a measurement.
{"what": "Modifying a surface, as before an etch: added Cl, on bare Ir(100)", "coverage": "12 Cl atoms in the cell, which is 10.2 per nm², or 3/4 for each (1×1) cell of the unreconstructed face", "series": "The coverage changes, through 1, 4, 8, 12, 16 and 24 in the cell.", "method": "Plane-wave PAW DFT in our DFT code, with a smooth cutoff centred on 570 eV, a Γ-centred 3×3 mesh, a dipole correction, and Gaussian smearing of 0.2 eV, extrapolated to zero. Slabs and gases were relaxed in r²SCAN+rVV10. RPBE and rev-vdW-DF2 are single points on the r²SCAN+rVV10 structures and lattice, and of those only rev-vdW-DF2 has dispersion. The cell keeps the untreated lattice, so a modified layer can be strained. Energies have no zero-point, thermal or spin–orbit terms, and none is a barrier. Each slab's energy had a search for lower electronic states, spin-polarised ones included. Each gas is the lowest of a few shapes, in each functional's own lowest spin, which needn't be the measured ground state.", "starting_surface": "Ir₈₀, over 117.6 Å². The slab was cut from the bulk crystal, with 5 atomic layers. The lowest 2 are held at the bulk's places. It lacks any reconstruction that needs a larger cell or another number of atoms, which the real clean face can have.", "search": "Basin hopping with short anneals, on the learned potentials PET-MAD-XS and PET-MAD-S (1.6), which have no spin, tried 19,399 structures, with the added atoms on the surface, in its bonds and beneath it. From the lowest, 200 more were tried on another learned potential. The lowest structures at a lower coverage (repeated at other sites), at a neighbouring coverage (after a further search) and with other added elements were also tried here, first on a learned potential. The surface's own atoms could move, but none was added or lost. A structure didn't count if a molecule had come off, if two like added atoms had bonded, if one lay among the held atoms, or if it stood over 6 Å above the starting top. DFT calculated 20 of them and relaxed 4, with PET-MAD-S choosing the optimiser's steps. DFT ranked them without spin, apart from the few that had a search for lower states, and then tried 15 of the others again with spin. The lowest in this cell needn't be the real surface's form, nor one that it can reach.", "known_errors": "This kind's check against measurements passed for structures, and missed for energies and levels. In r²SCAN+rVV10, 25 bond lengths of adatoms on metals, Si and Ge were off by a mean 1.3% (0.03 Å), and the commonest site was right in all 30 layers, though for I on Ni(100) the lowest structure was a rebuilt one, and not the measured overlayer. It overbound H, O, Cl and I on metals by a mean 12% of the bond to the free atom (0.41 eV in 14 cases, against a mark of 8%), and by 28% in the four with a halogen. On those 14, rev-vdW-DF2 erred by 12% and RPBE by 5%. They take the lowest calculated coverage, which can be below the measured one. In r²SCAN+rVV10, eight changes of a work function, ionisation energy or electron affinity were off by a mean 38% (0.51 eV, against a mark of 25%), and 11 of 12 measured signs were right. The largest error was 87% (2.6 eV), for O on diamond, where the search found a rebuilt layer that the real surface needn't have. Against nine measured enthalpies of reactions among main-group gases, the bare electronic energies were off by a mean 2% (0.16 eV) in r²SCAN+rVV10, 8% in RPBE, 5% in rev-vdW-DF2 and 2% in HSE06. Against four of tungsten's fluorides, which also lack spin–orbit coupling, r²SCAN+rVV10 overbound by a mean 7% (0.9 eV). Removal energies haven't been checked against measurements, and aren't etch rates. They can jump by several eV between coverages, with how well the hole heals. Of about 1,600 whose remaining atoms another calculation also reached, a fifth were over 10% lower with the rest in its lowest known form. RPBE's removal energies can be far below the others'. In one test each on Si, TiN and HfO₂, relaxing the slabs in RPBE at its own volume raised them by 1, 5 and 19% (up to 0.65 eV), which closed under a fifth of that difference. A second search, twice as hard and from another seed, ended over 0.05 eV a cell above or below the first in 3 of 78 plain overlayers, and in 33 of 76 rebuilt layers. Those 33 differed by a median 3% of the mean reaction energy (0.04 eV), and four by over 10%. On the same structures and one k-point, VASP differed from our DFT code by a mean 0.7% in both 173 reaction energies (0.01 eV) and 100 removal energies (0.03 eV).", "lowest_structure_in_r²SCAN+rVV10": "The added atoms lie on the surface, and break none of its back bonds.", "reaction_energies_eV (negative is downhill)": [{"reaction": "1/2 Cl₂(g) → Cl(surface)", "mean_from_the_starting_surface": {"r²SCAN+rVV10": -1.93, "RPBE": -1.14, "rev-vdW-DF2": -1.7}, "methods_on_its_sign": "they agree", "mean_from_8_to_12_in_the_cell": {"r²SCAN+rVV10": -1.16, "RPBE": -0.34, "rev-vdW-DF2": -1.01}}, {"reaction": "Cl(g) → Cl(surface)", "mean_from_the_starting_surface": {"r²SCAN+rVV10": -3.24, "RPBE": -2.43, "rev-vdW-DF2": -3.11}, "methods_on_its_sign": "they agree"}, {"reaction": "HCl(g) → Cl(surface) + 1/2 H₂(g)", "mean_from_the_starting_surface": {"r²SCAN+rVV10": -0.97, "RPBE": -0.23, "rev-vdW-DF2": -0.84}, "methods_on_its_sign": "they agree"}], "taking_off_an_atom": {"about": "The energy to take one atom of the surface into the gas, alone or with ligands from within 5 Å. PET-MAD-S ranked up to 12 unlike atoms that have enough within that reach, mostly with only their own and the nearest others, and DFT relaxed what the easiest of those left behind. That had no further search, so each value is an upper bound on its reaction's energy in this cell. A lone atom was taken from a modified site. Bonds and moves are net changes, since a like atom can drop into the hole. Only these products were tried.", "from_this_surface": [{"leaves_as": "IrCl(g)", "its_unpaired_electrons_in_r²SCAN+rVV10": 2, "energy_eV": {"r²SCAN+rVV10": 7.13, "RPBE": 5.06, "rev-vdW-DF2": 7.09}, "methods_on_the_sign": "they agree", "bonds_cut": {"Ir–Ir": 8}, "net_bonds_gained_by_the_rest": {"Ir–Cl": -1}, "its_ligands": "It had 1 of its 1 ligand already.", "atoms_tried": 3, "largest_move_of_the_rest_Å": 0.89}, {"leaves_as": "IrCl₃(g)", "its_unpaired_electrons_in_r²SCAN+rVV10": 2, "energy_eV": {"r²SCAN+rVV10": 4.57, "RPBE": 1.67, "rev-vdW-DF2": 4.41}, "methods_on_the_sign": "they agree", "bonds_cut": {"Ir–Ir": 8, "Ir–Cl": 6}, "net_bonds_gained_by_the_rest": {"Ir–Cl": 4}, "its_ligands": "It had 1 of its 3 ligands, but by the net change it left 1 of those behind, and took 3 from other atoms.", "atoms_tried": 3, "largest_move_of_the_rest_Å": 2.03}], "from_the_starting_surface": [{"leaves_as": "Ir(g)", "its_unpaired_electrons_in_r²SCAN+rVV10": 3, "energy_eV": {"r²SCAN+rVV10": 8.32, "RPBE": 7.08, "rev-vdW-DF2": 8.44}, "methods_on_the_sign": "they agree", "bonds_cut": {"Ir–Ir": 8}, "atoms_tried": 1, "largest_move_of_the_rest_Å": 0.06}]}, "the_modified_layer": {"about": "All in r²SCAN+rVV10, as means over each group. For the surface's own atoms, two numbers are the values before and after the modification. Bonds are judged by distance. A back bond joins two of the starting surface's atoms, other than H and terminal groups, and counts as broken once it's 25% longer or another atom has gone into it. ICOHP (more negative for a stronger covalent bond, and not a bond energy) and the bond order ICOBI come from our DFT code's own, still provisional projection, and compare only between bonds of the same elements. Bader's charges are left out where their basins are in doubt. Löwdin's depend on the projection, and show only trends.", "added_atoms": [{"atoms": "8 Cl, bonded to 2 Ir", "height_over_those_Å": 1.92, "Bader_charge_e": -0.32, "Löwdin_charge_e": -0.16, "Cl–Ir": {"length_Å": 2.378, "range_Å": [2.3, 2.46], "ICOHP_eV": -2.56, "ICOBI": 0.36}}, {"atoms": "4 Cl, bonded to 1 Ir", "height_over_those_Å": 2.27, "Bader_charge_e": -0.37, "Löwdin_charge_e": -0.28, "Cl–Ir": {"length_Å": 2.272, "ICOHP_eV": -3.63, "ICOBI": 0.53}}], "lowest_and_highest_added_atom_over_the_starting_top_Å": [1.99, 2.33], "mean_distance_to_the_nearest_like_added_atom_Å": {"Cl": 3.18}, "the_surface's_atoms": [{"atoms": "12 Ir, bonded to 1 Cl of the added atoms", "rise_Å": 0.01, "Bader_charge_e": [-0.06, 0.19], "change_of_Löwdin_charge_e": 0.18, "back_bonds_an_atom": {"before": 8.0, "kept": 8.0}, "kept_back_bonds": {"to": "Ir", "length_Å": [2.673, 2.677], "ICOHP_eV": [-1.62, -1.55], "ICOBI": [0.297, 0.277]}}, {"atoms": "4 Ir, bonded to 2 Cl of the added atoms", "rise_Å": 0.16, "Bader_charge_e": [-0.06, 0.29], "change_of_Löwdin_charge_e": 0.21, "back_bonds_an_atom": {"before": 8.0, "kept": 8.0}, "kept_back_bonds": {"to": "Ir", "length_Å": [2.673, 2.741], "ICOHP_eV": [-1.62, -1.33], "ICOBI": [0.297, 0.24]}}], "broken_back_bonds_in_the_cell": 0}, "levels_eV": {"work_function_before_and_after": {"r²SCAN+rVV10": [5.73, 5.81], "RPBE": [5.4, 5.47], "rev-vdW-DF2": [5.8, 5.77]}, "its_change": {"r²SCAN+rVV10": 0.08, "RPBE": 0.07, "rev-vdW-DF2": -0.03}}, "other_structures": {"others_that_r²SCAN+rVV10_relaxed_to_within_0.01_to_0.2_eV_a_cell": 1, "some_with_other_sites_or_bonds (which needn't be the next lowest)": [{"r²SCAN+rVV10_energy_above_this_one_eV_a_cell": 0.18, "added_atoms": "6 Cl bonded to 1 Ir; 6 Cl bonded to 2 Ir. Broken bonds of the surface's own: 0."}, {"r²SCAN+rVV10_energy_above_this_one_eV_a_cell": 0.52, "added_atoms": "7 Cl bonded to 2 Ir; 5 Cl bonded to 1 Ir. Broken bonds of the surface's own: 8. New ones: 1."}]}, "structure": {"about": "Relaxed in r²SCAN+rVV10, in Cartesian Å, and without its 32 deepest atoms.", "cell": [[10.844, 0.0, 0.0], [0.0, 10.844, 0.0], [0.0, 0.0, 27.0]], "added": ["Cl 9.49 9.49 11.91", "Cl 4.07 1.36 11.91", "Cl 9.49 4.07 11.91", "Cl 4.07 6.78 11.91", "Cl 0.28 1.36 11.58", "Cl 0.28 6.78 11.58", "Cl 5.70 9.49 11.58", "Cl 5.70 4.07 11.58", "Cl 7.85 6.78 11.58", "Cl 7.85 1.36 11.58", "Cl 2.43 9.49 11.58", "Cl 2.43 4.07 11.58"], "others": ["Ir 4.07 9.49 9.74", "Ir 9.49 6.78 9.74", "Ir 9.49 1.36 9.74", "Ir 4.07 4.07 9.74", "Ir 9.49 9.49 9.64", "Ir 4.07 1.36 9.64", "Ir 9.49 4.07 9.64", "Ir 4.07 6.78 9.64", "Ir 6.83 4.07 9.58", "Ir 1.30 4.07 9.58", "Ir 6.72 6.78 9.58", "Ir 6.83 9.49 9.58", "Ir 6.72 1.36 9.58", "Ir 1.41 6.78 9.58", "Ir 1.30 9.49 9.58", "Ir 1.41 1.36 9.58", "Ir 5.41 5.42 7.77", "Ir 8.15 8.13 7.77", "Ir 8.15 2.71 7.77", "Ir 10.83 8.13 7.77", "Ir 10.83 2.71 7.77", "Ir 2.73 5.42 7.77", "Ir 2.73 10.84 7.77", "Ir 5.41 8.13 7.77", "Ir 5.41 10.84 7.77", "Ir 5.41 2.71 7.77", "Ir 8.15 5.42 7.77", "Ir 8.15 0.00 7.77", "Ir 10.83 5.42 7.77", "Ir 10.83 0.00 7.77", "Ir 2.73 8.13 7.77", "Ir 2.73 2.71 7.77", "Ir 4.07 6.78 5.86", "Ir 4.07 1.36 5.86", "Ir 9.49 4.07 5.86", "Ir 9.49 9.49 5.86", "Ir 6.77 4.07 5.84", "Ir 6.78 6.78 5.84", "Ir 6.77 9.49 5.84", "Ir 6.78 1.36 5.84", "Ir 1.36 4.07 5.84", "Ir 1.35 6.78 5.84", "Ir 1.36 9.49 5.84", "Ir 1.35 1.36 5.84", "Ir 4.07 4.07 5.81", "Ir 4.07 9.49 5.81", "Ir 9.49 6.78 5.81", "Ir 9.49 1.36 5.81"]}, "run_times": ["r²SCAN+rVV10 relaxation of the starting surface in our DFT code, with other functionals' single points (80 atoms): 6,289 s on 16 vCPUs (Intel Xeon).", "r²SCAN+rVV10 relaxations of a gas in our DFT code, with other functionals' single points, 7 runs (1 to 4 atoms): 29 to 1,670 s each on 8 vCPUs (AMD EPYC).", "relaxations with the treatment undone, on the learned potential PET-MAD-S (1.6): 24 s on 32 vCPUs (AMD EPYC).", "r²SCAN+rVV10 relaxations of the surfaces that products leave behind, in our DFT code, with other functionals' single points, 3 runs (79 to 90 atoms): 1,375 to 8,970 s each on 32 vCPUs (AMD EPYC 9755, Intel Xeon).", "basin hopping on the learned potentials PET-MAD-XS and PET-MAD-S (1.6), 3 runs (92 atoms): 1,344 to 3,367 s each on 16 vCPUs (AMD EPYC, Intel Xeon).", "random changes to structures, with no calculation: 6 s on 4 vCPUs (Intel Xeon).", "relaxations with a learned potential, and not DFT, 3 runs (92 atoms): 1 to 21 s each on one shared H100.", "r²SCAN+rVV10 relaxations of a coverage's candidates in our DFT code, with other functionals' single points, 2 runs (92 atoms): 11,841 to 15,544 s each on 32 vCPUs (Intel Xeon)."]}